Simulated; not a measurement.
{"formula": "CoNi5Al6", "space_group": "Cmmm", "property": "Bader charges", "method": {"name": "r²SCAN, with Bader's analysis of the density", "program": "our DFT code", "known_error": "In our tests on over 100 crystals, our DFT code's and VASP's mean charges of an element differed by 0.01 e in the median, and by about 0.3 e at most, in perchlorates, where our DFT code's match a calculation with all the electrons."}, "notes": ["Sites are numbered by element in the order of the structure's list, and are given only where an element's atoms differ by 0.05 e or more.", "A Bader charge is not an oxidation state: in a salt it's usually smaller, and in an alloy it also counts how the atoms share the space.", "Our own script averages the atoms' charges, and gives any maximum of the density on a bond between two like atoms of a non-metal or metalloid to those atoms.", "Electrons between the atoms, as in an electride, count as an atom's unless the density has a maximum there.", "The remaining notes are on the crystal's structure and ground state.", "r²SCAN puts the magnetic metals Cr, Fe and Co too low in energy beside many of their compounds, so one that has been made can seem unstable, most of all where that element is among its competing phases.", "r²SCAN can give a metal moments that are too large, or that the real one lacks, and can choose the wrong order."], "values": {"mean_charges_e": {"Co": -1.93, "Ni": -1.88, "Al": 1.89}, "charges_of_unlike_sites_e": {"Ni1": -1.95, "Ni2": -1.9, "Ni3": -1.83}, "mean_basin_volumes_Å3": {"Co": 18.1, "Ni": 17.7, "Al": 5.7}}, "structure": {"cell": {"a": 4.051, "b": 12.144, "c": 5.728}, "sites": [["Co", "2a", 0, 0, 0], ["Ni", "2d", 0, 0, 0.5], ["Ni", "4i", 0, 0.3329, 0], ["Ni", "4j", 0, 0.3321, 0.5], ["Al", "4l", 0, 0.5, 0.2498], ["Al", "8n", 0, 0.1662, 0.2498]], "relaxed_in": "r²SCAN", "starting_structure": "a calculated one from the Alexandria database"}, "ground_state": {"method": "r²SCAN", "program": "our DFT code", "energy_above_hull_meV_per_atom": 4, "magnetic_order": "antiferromagnetic"}, "run_times": {"this_property": ["Our DFT code, r²SCAN single point with Bader charges (24 atoms, 288 k-points, spin-polarised): 2.0 min on 16 vCPUs (AMD EPYC)."]}}